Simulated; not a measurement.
{"formula": "Ag2CdCl4", "space_group": "I-42m", "property": "orbital make-up of the electronic states", "method": {"name": "r²SCAN+rVV10, with Löwdin's projections of the states", "program": "our DFT code", "known_error": "In our tests on 61 crystals, our DFT code and VASP agreed within 0.05 eV on a centre and 1 point on a share nine times in ten, but another choice of orbitals often changes a share by 10 to 60% of itself, and typically moves a centre by 0.1 eV, or by 0.3 for an early metal's d and 0.7 for a metal's p."}, "notes": ["Our DFT code projects the states on free atoms' orbitals, made orthogonal by Löwdin's method, and our own script averages over energy, so counts and shares are approximate.", "A shell's centre is the mean energy of the middle 80% of its filled states, over all its element's atoms, and its marks are the means around their 10% and 90% points. Its count includes its share of the bonds, so a formally empty shell has one too.", "In our tests against measurement (in arXiv:1505.05245 and arXiv:2007.11150), r²SCAN put the d states of Zn and Cd 1.6 to 3.2 eV too high.", "Energies are from the valence-band top, and states are counted down to −12 eV, or −17 for Cd 4d and Cl 3p. A shell may have gaps between its marks, so its centre is a mean and needn't be a level. Weight in a distant band can pull a mark far out, and the centre too.", "The shares of the highest filled and the lowest empty state are means over any states that are degenerate with them. Those within 0.3 eV can differ, since a flatter band nearby can outweigh that state.", "The remaining notes are on the crystal's structure and ground state.", "r²SCAN+rVV10 puts Cu's and Ag's filled d levels too high, so such a compound's gap is typically 1 to 2 eV too narrow, and can close."], "caution": "Some of these results are doubtful; see the notes after them.", "structure": {"cell": {"a": 5.414, "c": 12.485}, "sites": [["Ag", "4d", 0, 0.5, 0.25], ["Cd", "2a", 0, 0, 0], ["Cl", "8i", 0.2675, 0.2675, 0.1124]], "relaxed_in": "r²SCAN+rVV10", "starting_structure": "a calculated one, made by putting other elements into a structure from the Materials Project or the Crystallography Open Database and relaxing it with the learned potential PET-OMat"}, "values": {"filled_shells": {"Ag 4d": {"electrons_per_atom": 9.9, "centre_eV": -1.77, "lower_mark_eV": -3.4, "upper_mark_eV": -0.4}, "Cd 4d": {"electrons_per_atom": 10.0, "centre_eV": -7.64, "lower_mark_eV": -7.7, "upper_mark_eV": -6.9}, "Cl 3p": {"electrons_per_atom": 5.6, "centre_eV": -2.68, "lower_mark_eV": -4.2, "upper_mark_eV": -0.6}}, "shares_within_0.3_eV_of_the_valence_band_top_percent": {"Ag 4d": 50, "Cl 3p": 49, "the rest": 1}, "shares_within_0.3_eV_of_the_conduction_band_bottom_percent": {"Cl 3p": 12, "Ag 4d": 1, "the rest": 87}, "shares_of_the_highest_filled_state_percent": {"Cl 3p": 54, "Ag 4d": 45, "Cd 4d": 1}, "shares_of_the_lowest_empty_state_percent": {"Cl 3p": 9, "the rest": 91}}, "ground_state": {"method": "r²SCAN+rVV10", "program": "our DFT code", "energy_above_hull_meV_per_atom": 101, "magnetic_order": "none"}, "notes_on_the_results": {"notes": ["The rest of the states lies in shells that aren't named, such as most elements' outer s, or in no orbital, as between the atoms. At the conduction-band bottom it is so large that the named shells are a poor description. Most metals' empty p shells aren't projected on, so their neighbours' counts and shares take in part of that weight."]}, "run_times": {"this_property": ["Our DFT code, r²SCAN+rVV10 single point with density of states (7 atoms, 5×5×5 k-mesh, 11×11×11 k-mesh for the density of states): 8 s on 16 vCPUs (AMD EPYC)."]}}